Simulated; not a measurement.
{"formula": "Hf3Ni4Sb4", "space_group": "I-42m", "property": "infrared spectrum", "method": {"name": "r²SCAN, from the harmonic vibrations at Γ and the Born charges", "program": "dft", "known_error": "In our tests of r²SCAN on 200 measured infrared and Raman lines of 41 crystals, half of the frequencies were within 1.6% and nine in ten within 7%, soft ones worst, but no intensity was compared with a measurement."}, "notes": ["By symmetry, the optical modes are 3A1 + 2B1, seen in Raman spectra alone; 5B2 + 9E, seen in both Raman and infrared spectra; and 2A2, seen in neither.", "Only a few kinds of bond are examined in naming a mode's motion, so it may also stretch others.", "The lines are at their harmonic, transverse frequencies. Stability away from Γ wasn't calculated. Intensities are areas, averaged over directions and for a mole of the formula as it's written. A relative one has the largest as 100, and is null where symmetry forbids the line. Brackets give the direction of the field that is absorbed. Only the main shares of the kinetic energy are given.", "The values leave out spin–orbit coupling."], "caution": "The crystal's structure or ground state is in some doubt; see the notes after the results.", "structure": {"cell": {"a": 6.04, "c": 11.932}, "sites": [["Hf", "2a", 0, 0, 0], ["Hf", "4d", 0, 0.5, 0.25], ["Ni", "8i", 0.2393, 0.2393, 0.1292], ["Sb", "4c", 0, 0.5, 0], ["Sb", "4e", 0, 0, 0.2627]], "relaxed_in": "r²SCAN", "starting_structure": "a calculated one from the Open Quantum Materials Database"}, "values": {"infrared_active_lines": 14, "strongest_line_cm-1": 224, "its_intensity_km_per_mol": 976, "total_intensity_km_per_mol": 2286, "highest_polar_longitudinal_frequency_cm-1": 250, "lines": [{"frequency_cm-1": 95, "symmetry": "E (⊥ c)", "relative_intensity": 0, "raman_active": true, "kinetic_energy": "Sb 52%, Hf 46%"}, {"frequency_cm-1": 100, "symmetry": "B2 (∥ c)", "relative_intensity": 0, "raman_active": true, "kinetic_energy": "Hf 63%, Sb 37%"}, {"frequency_cm-1": 107, "symmetry": "E (⊥ c)", "relative_intensity": 0, "raman_active": true, "kinetic_energy": "Hf 70%, Sb 29%"}, {"frequency_cm-1": 110, "symmetry": "E (⊥ c)", "relative_intensity": 1, "raman_active": true, "kinetic_energy": "Sb 66%, Hf 33%"}, {"frequency_cm-1": 120, "symmetry": "A1", "relative_intensity": null, "raman_active": true, "kinetic_energy": "Sb 91%"}, {"frequency_cm-1": 137, "symmetry": "B1", "relative_intensity": null, "raman_active": true, "kinetic_energy": "Hf 92%"}, {"frequency_cm-1": 152, "symmetry": "B2 (∥ c)", "relative_intensity": 0, "raman_active": true, "kinetic_energy": "Hf 52%, Sb 43%"}, {"frequency_cm-1": 160, "symmetry": "E (⊥ c)", "relative_intensity": 4, "raman_active": true, "kinetic_energy": "Sb 36%, Ni 36%, Hf 28%"}, {"frequency_cm-1": 161, "symmetry": "A2", "relative_intensity": null, "raman_active": false, "kinetic_energy": "Sb 83%, Ni 17%"}, {"frequency_cm-1": 163, "symmetry": "E (⊥ c)", "relative_intensity": 1, "raman_active": true, "kinetic_energy": "Sb 48%, Ni 40%"}, {"frequency_cm-1": 193, "symmetry": "E (⊥ c)", "relative_intensity": 3, "raman_active": true, "kinetic_energy": "Sb 56%, Hf 33%"}, {"frequency_cm-1": 199, "symmetry": "B2 (∥ c)", "relative_intensity": 3, "raman_active": true, "kinetic_energy": "Sb 60%, Hf 28%"}, {"frequency_cm-1": 205, "symmetry": "B1", "relative_intensity": null, "raman_active": true, "kinetic_energy": "Ni 92%", "motion": "stretches Ni–Sb"}, {"frequency_cm-1": 218, "symmetry": "E (⊥ c)", "relative_intensity": 0, "raman_active": true, "kinetic_energy": "Ni 55%, Sb 29%, Hf 16%", "motion": "stretches Ni–Sb"}, {"frequency_cm-1": 218, "symmetry": "B2 (∥ c)", "relative_intensity": 7, "raman_active": true, "kinetic_energy": "Ni 82%", "motion": "stretches Ni–Sb"}, {"frequency_cm-1": 218, "symmetry": "A1", "relative_intensity": null, "raman_active": true, "kinetic_energy": "Ni 95%", "motion": "stretches Ni–Sb"}, {"frequency_cm-1": 224, "symmetry": "E (⊥ c)", "relative_intensity": 100, "raman_active": true, "kinetic_energy": "Ni 71%, Sb 18%", "motion": "stretches Ni–Sb"}, {"frequency_cm-1": 229, "symmetry": "A2", "relative_intensity": null, "raman_active": false, "kinetic_energy": "Ni 83%, Sb 17%", "motion": "stretches Ni–Sb"}, {"frequency_cm-1": 229, "symmetry": "B2 (∥ c)", "relative_intensity": 68, "raman_active": true, "kinetic_energy": "Ni 82%", "motion": "stretches Ni–Sb"}, {"frequency_cm-1": 235, "symmetry": "A1", "relative_intensity": null, "raman_active": true, "kinetic_energy": "Ni 96%", "motion": "stretches Ni–Sb"}, {"frequency_cm-1": 237, "symmetry": "E (⊥ c)", "relative_intensity": 46, "raman_active": true, "kinetic_energy": "Ni 64%, Sb 27%", "motion": "stretches Ni–Sb"}]}, "ground_state": {"method": "r²SCAN", "program": "dft", "energy_above_hull_meV_per_atom": 0, "magnetic_order": "none"}, "notes_on_the_results": {"notes": ["The Born charges, as means over directions and each element's atoms, are 2.65 for Hf, −3.00 for Ni and 1.01 for Sb. A line's dipole needn't follow from the mean Born charges, since their principal values run from 0.53 to 1.40 for Sb.", "The remaining notes are on the crystal's structure and ground state.", "Without spin–orbit coupling, a narrow gap in r²SCAN of a compound of Sb, Te, Hg or Tl can be too wide as well as too narrow."]}, "run_times": {"this_property": ["r²SCAN DFPT Γ-point phonons, permittivity and Born charges with their ground state (11 atoms, 5×5×5 k-mesh, further k-points of its own for the field's response): 3.6 min on 16 vCPUs (Intel Xeon)."]}}